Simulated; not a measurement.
{"formula": "Mn3ZnCN", "space_group": "P-3m1", "property": "plasma frequency and Fermi velocity", "method": {"name": "r²SCAN", "program": "The DFT code and BoltzTraP2 26.3.1", "known_error": "In our tests on 28 metals, its plasma frequencies missed the measured ones by 13% in the median and were mostly too high, most of all in the magnets Fe and FeSn, at 1.7 and 2.6 times the measured."}, "notes": ["BoltzTraP2 interpolated the bands from 12708 irreducible k-points. The sums over the Fermi surface are at 300 K, without spin–orbit coupling, averaged over magnetic domains. The plasma frequency is Drude's, unscreened. All electrons are taken to have one mean free path λ, which isn't calculated. Correlations that make electrons heavier are left out.", "These are the figures of the magnetic order that is given, and can change much with that order.", "The remaining notes are on the crystal's structure and ground state.", "r²SCAN can give a metal moments that are too large, or that the real one lacks, and can choose the wrong order.", "r²SCAN's large moments on Mn made several metals' volumes over 5% too large in our tests."], "caution": "The crystal's structure or ground state is in some doubt; see the notes after the results.", "values": {"plasma_frequency_eV": 2.44, "rms_fermi_velocity_1e5_m_per_s": 2.83, "resistivity_times_mean_free_path_1e-16_ohm_m2": 25.1, "lowest_plasma_frequency_eV": 1.81, "highest_plasma_frequency_eV": 2.7, "resistivity_times_mean_free_path_along_best_axis_1e-16_ohm_m2": 20.9, "resistivity_times_mean_free_path_along_worst_axis_1e-16_ohm_m2": 42.5}, "structure": {"cell": {"a": 2.893, "c": 17.762}, "sites": [["Mn", "1a", 0, 0, 0], ["Mn", "1b", 0, 0, 0.5], ["Mn", "2d", "1/3", "2/3", 0.1284], ["Mn", "2d", "1/3", "2/3", 0.3665], ["Zn", "2c", 0, 0, 0.2464], ["C", "2d", "1/3", "2/3", 0.9296], ["N", "2d", "1/3", "2/3", 0.5688]], "relaxed_in": "r²SCAN", "starting_structure": "a calculated one from the Open Quantum Materials Database"}, "ground_state": {"method": "r²SCAN", "program": "dft", "energy_above_hull_meV_per_atom": 70, "magnetic_order": "antiferromagnetic"}, "notes_on_the_results": {"notes": ["The plasma frequency is 2.70 eV in the ab plane and 1.81 along c, with a root mean square of 2.44. On their own k-mesh, these sums have 0.30 states per eV and atom at the Fermi level.", "The resistivity times λ is 20.9 × 10⁻¹⁶ Ω m² in the ab plane and 42.5 along c, with a harmonic mean of 25.1.", "The remaining notes are on the crystal's structure and ground state.", "In its magnetic order, a distortion strains the crystal by up to 2.2% and shifts atoms by up to 0.05 Å, which is averaged out in the structure that is given."]}, "run_times": {"this_property": ["r²SCAN single point with band energies, 50 runs (24 atoms, 336 k-points, spin-polarised): from 56 s (bands at 83 k-points) to 3.2 min (bands at 320 k-points) on 16 vCPUs, summing to 73 min.", "BoltzTraP2, band interpolation and Boltzmann transport, 4 runs (24 atoms, 16 bands): from 4 s (83 irreducible k-points) to 12 s (1,633 irreducible k-points) on 4 vCPUs (Intel Xeon), summing to 24 s.", "BoltzTraP2, band interpolation and Boltzmann transport, 2 runs (24 atoms, 16 bands): 55 s (4,556 irreducible k-points) and 8.8 min (12,708 irreducible k-points) on 32 vCPUs (Intel Xeon).", "Together these used 25 vCPU-hours."]}}